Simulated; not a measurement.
{"formula": "NbNi9Sn2", "space_group": "P4/mmm", "property": "plasma frequency and Fermi velocity", "method": {"name": "r²SCAN", "program": "The DFT code and BoltzTraP2 26.3.1", "known_error": "In our tests on 28 metals, its plasma frequencies missed the measured ones by 13% in the median and were mostly too high, most of all in the magnets Fe and FeSn, at 1.7 and 2.6 times the measured."}, "notes": ["BoltzTraP2 interpolated the bands from 140 irreducible k-points. The sums over the Fermi surface are at 300 K, without spin–orbit coupling. The plasma frequency is Drude's, unscreened. All electrons are taken to have one mean free path λ, which isn't calculated. Correlations that make electrons heavier are left out."], "structure": {"cell": {"a": 3.679, "c": 10.972}, "sites": [["Nb", "1a", 0, 0, 0], ["Ni", "1c", 0.5, 0.5, 0], ["Ni", "2e", 0, 0.5, 0.5], ["Ni", "2h", 0.5, 0.5, 0.3305], ["Ni", "4i", 0, 0.5, 0.1601], ["Sn", "2g", 0, 0, 0.3329]], "relaxed_in": "r²SCAN", "starting_structure": "a calculated one, made by putting other elements into a structure from the Materials Project or the Crystallography Open Database and relaxing it with the learned potential PET-OMat"}, "values": {"plasma_frequency_eV": 1.94, "rms_fermi_velocity_1e5_m_per_s": 2.23, "resistivity_times_mean_free_path_1e-16_ohm_m2": 31.0, "lowest_plasma_frequency_eV": 1.12, "highest_plasma_frequency_eV": 2.24, "resistivity_times_mean_free_path_along_best_axis_1e-16_ohm_m2": 24.0, "resistivity_times_mean_free_path_along_worst_axis_1e-16_ohm_m2": 74.6}, "ground_state": {"method": "r²SCAN", "program": "dft", "energy_above_hull_meV_per_atom": 1, "magnetic_order": "none"}, "notes_on_the_results": {"notes": ["The plasma frequency is 2.24 eV in the ab plane and 1.12 along c, with a root mean square of 1.94. On their own k-mesh, these sums have 0.36 states per eV and atom at the Fermi level.", "The resistivity times λ is 24.0 × 10⁻¹⁶ Ω m² in the ab plane and 74.6 along c, with a harmonic mean of 31.0."]}, "run_times": {"this_property": ["r²SCAN single point with band energies (12 atoms, 288 k-points, bands at 60 k-points): 23 s on 4 vCPUs (AMD EPYC).", "r²SCAN single point with band energies, 2 runs (12 atoms, 288 k-points): 9 s (bands at 140 k-points) and 26 s (bands at 320 k-points) on 16 vCPUs (AMD EPYC).", "BoltzTraP2, band interpolation and Boltzmann transport, 2 runs (12 atoms, 9 bands): 4 s (60 irreducible k-points) and 4 s (140 irreducible k-points) on 4 vCPUs (AMD EPYC).", "Together these used 11 vCPU-minutes."]}}